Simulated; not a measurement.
{"subject": "A step of wet etching: the Si–O bond of Si((CH₂)₃NH₂)(OH)₂–OSiH₃, attacked in water by HF, with 3 further water molecules", "context": "The cluster is a free molecule that stands for one site of a low-k film or a silane's monolayer, with no lattice to hold it. The etchant is met in dilute HF. Clusters and etchants are crossed systematically, so this needn't be a workable etch, and one step's rate isn't a film's etch rate.", "cluster_smiles": "NCCC[Si:1](O)(O)[O:2][SiH3]", "etchant_smiles": "[FH:3]", "numbered_atoms": "1 is the centre, 2 leaves it, and 3 or an atom like it attacks. Protons on N, O, S and halogens are free to move, so the names are of the starting forms.", "total_charge": 0, "method": {"search": "A learned potential (OrbMol-v2), with a correction for the solvent that we fitted to DFT, searched at random for the complexes, intermediates and saddles, with protons passing directly or by way of the other molecules. It kept only paths on which the named etchant breaks the named bond, though a water may bind the centre too, and which leave the cluster's other bonds whole. So an attack by another of the molecules, on another bond or on a capping group may be faster. Most of that search ran on a quicker network that we taught to copy the potential, which then refined the lowest. All structures are closed shells, so no path by way of radicals, or of the solid's own electrons and holes, was searched.", "structures_and_vibrations": "B3LYP-D4 in PySCF, in a C-PCM continuum of water with SMD's radii (but at least 2 Å for metals), then converged the lowest candidates, followed each saddle downhill to both its ends by relaxations in short steps, and gave the vibrations, by differences of its forces. Its basis is def2-SVP on H to F, and def2-TZVP on heavier atoms without the main groups' f functions, with diffuse functions on N, chalcogens and halogens. Every structure, vibration and energy here is from DFT or beyond. ", "energies": "Final energies are single points by PySCF, in the def2-TZVPD basis with density fitting, in SMD's continuum of water at 25 °C, with SMD18's radii for Br and I and at least 2 Å for each metal. Elements past Kr have def2's scalar-relativistic core potentials, and there is no other relativity, no spin–orbit coupling and no counterpoise correction. The second continuum is C-PCM, with 1.2 times the van der Waals radii (1.32 Å for H, and at least 2.4 Å for metals) and no surface tensions. The values in a vacuum are on the same structures. There most ions with two or more negative charges don't bind their last electrons, which only the basis holds in. CCSD(T) is a composite estimate of its basis limit in a vacuum, with ωB97M-V's solvation energy added: Hartree–Fock in quadruple zeta, MP2's correlation extrapolated from triple and quadruple zeta (both by PySCF), and Psi4's DLPNO-CCSD(T) less its local MP2 in triple zeta, with its normal cut-offs, but for a tight one on pairs and looser ones on triples. The bases are jun-cc-pV(n+d)Z for H, B to F and Al to Cl, cc-pwCVnZ for the d block, and aug-cc-pwCVnZ less its highest diffuse shell for the heavier p block, with core potentials from Cu on. The d block's outer cores and the heavier p block's d shells are correlated, and other cores are frozen. On 14 small reactions of ours, the local approximation was 0.014 eV (0.6% of their mean size) from canonical CCSD(T) on average, and at most 0.04 eV (3%), and bound every complex a little too weakly.", "charges_and_bond_orders": "Charges, Wiberg's bond orders (both in intrinsic atomic orbitals) and frontier levels are ωB97M-V's in SMD. Atoms are numbered by their lines in that point's own structure, and angles are in degrees.", "free_energies": "A free energy adds to each method's energy the zero-point and thermal terms of a rigid rotor and harmonic oscillator, with Grimme's free-rotor entropy for soft modes, at 1 mol/L. Each state is the lowest arrangement that was found for it, with no symmetry number or entropy of conformers, so values are for one bond. Changes of conformer and of hydrogen bonds, the moves of protons away from an intermediate's centre or within the reactants' and products' complexes, and a metal's uptake of water are all taken to be fast.", "barriers_and_rates": "The barrier is the largest rise in free energy along the path, from the separate reactants, their complex, or any intermediate that is reached before that rise's top. B3LYP-D4, with estimated thermal terms, judges which minima off the path are so reached. But where such a minimum seemed deep enough to raise the barrier, and its way in lay within about 30 kJ/mol of that top, ωB97M-V at 25 °C settles it for all methods. Every method's barrier is along the path that is lowest by ωB97M-V, which needn't be its own lowest. Rates are Eyring's, with no tunnelling or recrossing. The continuum is that of pure water at 25 °C at every temperature, which is a rough stand-in for a hot or concentrated bath, and its own entropy is counted in the energy. Bringing molecules together costs a gas's entropy here, so a barrier from the separate reactants probably grows too fast with temperature, by roughly 15 kJ/mol in 100 K, and these rates give no reliable activation energy."}, "known_errors": "These calculations missed their check against measurements, in every method. On 31 measured rates of molecules in water, ωB97M-V's barriers are 13 kJ/mol (17%) off on average, which is over a hundredfold in rate. It orders 49 of 53 clearly different pairs of molecules' rates rightly, but its differences are about as far off as the measured ones are large. Against 19 etch rates of Si, Ge and their compounds, each taken as one site's barrier, it's 27 kJ/mol (30%) off, and orders only 16 of 21 clear pairs rightly, so it doesn't predict selectivities. Its 22 activation energies are 30 kJ/mol (51%) too low on average. No molecule tested an oxidation, fluoride's attack on Si, or any bond of Si or Ge but Si–O, and nothing tested HfO₂, ZrO₂, a low-k film or any III–V compound but AlN. For Si–O bonds, ωB97M-V's barriers are 13 kJ/mol (19%) too high on average for four methylsiloxanes with H₃O⁺ and OH⁻, but 30 (30%) too low against six etch rates of silica. In our own tests, three new searches in place of the one, with an earlier and less thorough way of following them up, moved 102 barriers by 4 kJ/mol (6%) on average, 13 of them by over 10, and by at most 26. Converging and vibrating the structures again in a triple-zeta basis on every atom moved 21 smaller cases' barriers by 1.2 kJ/mol (1.4%) on average, and by at most 4. The forces leave out the grid's response. Adding it, on a finer grid, moved 34 structures' free energies by 0.3 kJ/mol on average (0.4% of a typical barrier), and by at most 3.", "separate_reactants": {"about": "The zero of every level is the cluster alone at 1 mol/L, and the etchant together with its waters at 1 mol/L, each in the continuum.", "cluster": {"centre": "Si5", "centre's_charge": 1.84, "centre's_neighbours": [{"atoms": "Si5–O8", "group": "O(Si), which leaves", "length_ang": 1.643, "bond_order": 0.7, "charge": -1.02, "hydrogen_bonds_accepted": 0}, {"atoms": "Si5–C4", "group": "CH₂(C)", "length_ang": 1.858, "bond_order": 0.76, "charge": -0.76, "angle_from_the_leaving_atom": 109}, {"atoms": "Si5–O6", "group": "OH", "length_ang": 1.652, "bond_order": 0.75, "charge": -0.91, "hydrogen_bonds_accepted": 0, "angle_from_the_leaving_atom": 103}, {"atoms": "Si5–O7", "group": "OH", "length_ang": 1.636, "bond_order": 0.78, "charge": -0.97, "hydrogen_bonds_accepted": 0, "angle_from_the_leaving_atom": 111}], "highest_filled_eV": -9.745, "lowest_empty_eV": 0.86}, "etchant_with_its_waters": {"molecules": "HF + 3 H₂O", "highest_filled_eV": -11.694}}, "mechanism": "associative: the centre takes a new group, and the bond breaks afterwards", "lowest_path_found": [{"point": "the reactants' complex", "molecules": "Si₂C₃H₁₄NO₃⁺ + F⁻ + 3 H₂O", "free_energy_at_25_C_kJ_per_mol": {"ωB97M-V": -26.0, "PBE0-D3(BJ)": -25.0, "r²SCAN-D4": -27.8, "LC-ωPBE-D3(BJ)": -25.7, "ωB97M-V in C-PCM": -22.5}, "energy_without_thermal_terms_by_ωB97M-V_kJ_per_mol": -90.4, "centre": "Si5", "centre's_charge": 1.83, "centre's_neighbours": [{"atoms": "Si5–O8", "group": "O(Si), which leaves", "length_ang": 1.633, "bond_order": 0.73, "charge": -1.01, "hydrogen_bonds_accepted": 0}, {"atoms": "Si5–C4", "group": "CH₂(C)", "length_ang": 1.862, "bond_order": 0.75, "charge": -0.77, "angle_from_the_leaving_atom": 112}, {"atoms": "Si5–O6", "group": "OH", "length_ang": 1.644, "bond_order": 0.76, "charge": -0.94, "hydrogen_bonds_accepted": 0, "angle_from_the_leaving_atom": 106}, {"atoms": "Si5–O7", "group": "OH", "length_ang": 1.648, "bond_order": 0.75, "charge": -0.94, "hydrogen_bonds_accepted": 0, "angle_from_the_leaving_atom": 106}]}, {"point": "saddle 1", "what": "Between the two ends of its descents, Si5–F10 forms.", "unstable_mode_per_cm": "146i", "that_mode_mostly_changes": ["Si5–F10"], "free_energy_at_25_C_kJ_per_mol": {"ωB97M-V": 14.3, "PBE0-D3(BJ)": 24.9, "r²SCAN-D4": 19.0, "LC-ωPBE-D3(BJ)": 19.2, "ωB97M-V in C-PCM": 19.3}, "energy_without_thermal_terms_by_ωB97M-V_kJ_per_mol": -56.9, "centre": "Si5", "centre's_charge": 1.79, "centre's_neighbours": [{"atoms": "Si5–O8", "group": "O(Si), which leaves", "length_ang": 1.683, "bond_order": 0.63, "charge": -1.03, "hydrogen_bonds_accepted": 0}, {"atoms": "Si5–C4", "group": "CH₂(C)", "length_ang": 1.875, "bond_order": 0.76, "charge": -0.73, "angle_from_the_leaving_atom": 101}, {"atoms": "Si5–O6", "group": "OH", "length_ang": 1.665, "bond_order": 0.74, "charge": -0.92, "hydrogen_bonds_accepted": 0, "angle_from_the_leaving_atom": 98}, {"atoms": "Si5–O7", "group": "OH", "length_ang": 1.679, "bond_order": 0.69, "charge": -0.88, "hydrogen_bonds_accepted": 1, "angle_from_the_leaving_atom": 97}, {"atoms": "Si5–F10", "group": "F", "length_ang": 2.215, "bond_order": 0.21, "charge": -0.72, "hydrogen_bonds_accepted": 1, "angle_from_the_leaving_atom": 174}]}, {"point": "intermediate 1", "what": "an adduct", "molecules": "Si₂C₃H₁₄NO₃F + 3 H₂O", "free_energy_at_25_C_kJ_per_mol": {"ωB97M-V": 8.1, "PBE0-D3(BJ)": 16.9, "r²SCAN-D4": 10.8, "LC-ωPBE-D3(BJ)": 13.2, "ωB97M-V in C-PCM": 8.3}, "energy_without_thermal_terms_by_ωB97M-V_kJ_per_mol": -67.8, "centre": "Si5", "centre's_charge": 1.8, "centre's_neighbours": [{"atoms": "Si5–O8", "group": "O(Si), which leaves", "length_ang": 1.806, "bond_order": 0.48, "charge": -1.03, "hydrogen_bonds_accepted": 1}, {"atoms": "Si5–C4", "group": "CH₂(C)", "length_ang": 1.894, "bond_order": 0.73, "charge": -0.73, "angle_from_the_leaving_atom": 93}, {"atoms": "Si5–O6", "group": "OH", "length_ang": 1.692, "bond_order": 0.7, "charge": -0.91, "hydrogen_bonds_accepted": 0, "angle_from_the_leaving_atom": 89}, {"atoms": "Si5–O7", "group": "OH", "length_ang": 1.694, "bond_order": 0.68, "charge": -0.88, "hydrogen_bonds_accepted": 1, "angle_from_the_leaving_atom": 90}, {"atoms": "Si5–F10", "group": "F", "length_ang": 1.764, "bond_order": 0.46, "charge": -0.68, "hydrogen_bonds_accepted": 0, "angle_from_the_leaving_atom": 174}]}, {"point": "saddle 2", "what": "Between the two ends of its descents, Si5–O8 breaks.", "unstable_mode_per_cm": "167i", "that_mode_mostly_changes": ["Si5–O8"], "free_energy_at_25_C_kJ_per_mol": {"ωB97M-V": 27.8, "PBE0-D3(BJ)": 33.0, "r²SCAN-D4": 26.7, "LC-ωPBE-D3(BJ)": 32.3, "ωB97M-V in C-PCM": 30.3}, "energy_without_thermal_terms_by_ωB97M-V_kJ_per_mol": -42.4, "centre": "Si5", "centre's_charge": 1.83, "centre's_neighbours": [{"atoms": "Si5–O8", "group": "O(Si), which leaves", "length_ang": 2.31, "bond_order": 0.22, "charge": -1.04, "hydrogen_bonds_accepted": 2}, {"atoms": "Si5–C4", "group": "CH₂(C)", "length_ang": 1.871, "bond_order": 0.77, "charge": -0.74, "angle_from_the_leaving_atom": 87}, {"atoms": "Si5–O6", "group": "OH", "length_ang": 1.656, "bond_order": 0.75, "charge": -0.9, "hydrogen_bonds_accepted": 0, "angle_from_the_leaving_atom": 84}, {"atoms": "Si5–O7", "group": "OH", "length_ang": 1.655, "bond_order": 0.73, "charge": -0.88, "hydrogen_bonds_accepted": 1, "angle_from_the_leaving_atom": 83}, {"atoms": "Si5–F10", "group": "F", "length_ang": 1.671, "bond_order": 0.54, "charge": -0.64, "hydrogen_bonds_accepted": 0, "angle_from_the_leaving_atom": 176}]}, {"point": "the products' complex", "molecules": "SiC₃H₁₁NO₂F⁺ + SiH₃O⁻ + 3 H₂O", "free_energy_at_25_C_kJ_per_mol": {"ωB97M-V": 0.9, "PBE0-D3(BJ)": -4.4, "r²SCAN-D4": -11.1, "LC-ωPBE-D3(BJ)": 3.5, "ωB97M-V in C-PCM": 2.0}, "energy_without_thermal_terms_by_ωB97M-V_kJ_per_mol": -68.6, "centre": "Si5", "centre's_charge": 1.86, "centre's_neighbours": [{"atoms": "Si5–O8", "group": "O(Si), which leaves", "length_ang": 3.605, "bond_order": 0, "charge": -1.02, "hydrogen_bonds_accepted": 3}, {"atoms": "Si5–C4", "group": "CH₂(C)", "length_ang": 1.848, "bond_order": 0.8, "charge": -0.75}, {"atoms": "Si5–O6", "group": "OH", "length_ang": 1.626, "bond_order": 0.8, "charge": -0.94, "hydrogen_bonds_accepted": 1}, {"atoms": "Si5–O7", "group": "OH", "length_ang": 1.637, "bond_order": 0.78, "charge": -0.92, "hydrogen_bonds_accepted": 1}, {"atoms": "Si5–F10", "group": "F", "length_ang": 1.629, "bond_order": 0.61, "charge": -0.59, "hydrogen_bonds_accepted": 0}]}], "barrier": {"at_25_C_kJ_per_mol": {"ωB97M-V": 53.7, "PBE0-D3(BJ)": 58.0, "r²SCAN-D4": 54.5, "LC-ωPBE-D3(BJ)": 58.0, "ωB97M-V in C-PCM": 52.8}, "range_over_the_methods_kJ_per_mol": 5.2, "that_range_as_percent_of_ωB97M-V's_barrier": 10, "by_ωB97M-V_it_runs": "from the reactants' complex to saddle 2", "its_parts_by_ωB97M-V_kJ_per_mol": {"energy_in_a_vacuum": 34.4, "the_continuum": 13.6, "zero_point_energy": -0.6, "thermal_enthalpy": -2.6, "minus_T_times_entropy": 8.9}, "the_same_rise_by_the_structures'_B3LYP-D4_kJ_per_mol": 68.4}, "rates": [{"celsius": 25, "barrier_by_ωB97M-V_kJ_per_mol": 53.7, "log10_of_the_rate_per_second_with_1_mol_per_L_of_etchant": {"ωB97M-V": 3.4, "PBE0-D3(BJ)": 2.6, "r²SCAN-D4": 3.3, "LC-ωPBE-D3(BJ)": 2.6, "ωB97M-V in C-PCM": 3.5}, "log10_of_the_dilute_rate_constant_from_the_separate_reactants_by_ωB97M-V_L_per_mol_s": 7.9}, {"celsius": 80, "barrier_by_ωB97M-V_kJ_per_mol": 55.0, "log10_of_the_rate_per_second_with_1_mol_per_L_of_etchant": {"ωB97M-V": 4.7, "PBE0-D3(BJ)": 4.1, "r²SCAN-D4": 4.6, "LC-ωPBE-D3(BJ)": 4.1, "ωB97M-V in C-PCM": 4.9}}], "net_reaction": {"about": "That bond's reaction with the neutral reagent, between separate molecules in the continuum with no explicit water, each at 1 mol/L but for water, which is pure. Against eight measured equilibria, ωB97M-V's net reactions are 28 kJ/mol (109%) too favourable for the four in which HF replaces a borate's OH, and 6 (47%) off on average for the rest. Against the NBS tables (Wagman et al., J. Phys. Chem. Ref. Data 11, Suppl. 2, 1982), ωB97M-V in SMD hydrates a lone HF 14 kJ/mol (43%) too weakly, and a water 4 kJ/mol (16%) too strongly, which by itself makes the side with HF too high.", "smiles": "F + NCCC[Si](O)(O)O[SiH3] >> NCCC[Si](O)(O)F + O[SiH3]", "free_energy_at_25_C_kJ_per_mol": {"ωB97M-V": -34.3, "PBE0-D3(BJ)": -32.6, "r²SCAN-D4": -37.7, "LC-ωPBE-D3(BJ)": -31.2, "CCSD(T)": -32.1, "ωB97M-V in C-PCM": -32.0}, "energy_without_thermal_terms_by_ωB97M-V_kJ_per_mol": -27.2}, "starts_in_the_search": 11975, "series": ["Si(OH)₂R–OSiH₃, in which what changes is the group R on the centre", "Si((CH₂)₃NH₂)(OH)₂–OSiH₃ with each etchant"], "structures_ang": {"the separate cluster": ["N -1.645 1.222 -0.541", "C -1.725 1.026 0.921", "C -0.429 0.479 1.525", "C -0.115 -1.003 1.228", "Si 0.409 -1.446 -0.498", "O 0.758 -3.052 -0.661", "O -0.729 -1.025 -1.596", "O 1.846 -0.723 -0.836", "Si 2.618 0.637 -1.335", "H -0.970 1.961 -0.756", "H -2.544 1.548 -0.900", "H -2.550 0.322 1.120", "H -1.980 1.973 1.430", "H 0.413 1.124 1.210", "H -0.506 0.608 2.617", "H -0.988 -1.626 1.496", "H 0.703 -1.336 1.892", "H 0.031 -3.684 -0.559", "H -1.173 -0.143 -1.300", "H 3.622 0.272 -2.364", "H 3.306 1.265 -0.182", "H 1.648 1.602 -1.910"], "the reactants' complex": ["N -0.542 -0.252 1.951", "C 0.841 0.215 1.636", "C 1.667 -0.832 0.897", "C 1.074 -1.365 -0.420", "Si 0.790 -0.181 -1.830", "O -0.140 1.104 -1.398", "O 0.109 -0.993 -3.092", "O 2.192 0.443 -2.388", "Si 3.831 0.521 -2.365", "F -2.200 0.075 -0.185", "O -2.014 1.680 3.412", "O -3.517 1.898 1.140", "O -2.416 -1.600 -2.195", "H -0.537 -1.176 2.399", "H -1.155 -0.293 1.100", "H 0.733 1.141 1.057", "H 1.322 0.464 2.592", "H 1.845 -1.679 1.582", "H 2.656 -0.379 0.715", "H 1.743 -2.152 -0.812", "H 0.116 -1.882 -0.231", "H -0.984 0.842 -0.940", "H -0.814 -1.300 -2.900", "H 4.260 1.711 -1.592", "H 4.395 -0.701 -1.739", "H 4.321 0.633 -3.759", "H -4.438 1.615 1.237", "H -1.017 0.419 2.597", "H -2.608 1.840 2.635", "H -3.077 1.189 0.597", "H -1.536 2.513 3.542", "H -2.484 -2.503 -1.850", "H -2.416 -1.013 -1.393"], "saddle 1": ["N 2.198 -0.056 -0.538", "C 1.052 -0.758 -1.189", "C 0.273 0.124 -2.156", "C -0.414 1.347 -1.524", "Si -1.611 1.006 -0.121", "O -2.960 1.976 -0.006", "O -1.041 0.350 1.315", "O -2.376 -0.377 -0.700", "Si -3.050 -1.759 -0.154", "F -0.731 2.801 0.833", "O 1.774 2.251 1.060", "O 0.198 -1.927 2.239", "O 2.835 -1.902 1.495", "H 1.934 0.814 -0.016", "H 2.912 0.208 -1.226", "H 1.473 -1.629 -1.710", "H 0.414 -1.132 -0.379", "H 0.952 0.452 -2.962", "H -0.476 -0.528 -2.632", "H -1.013 1.848 -2.305", "H 0.333 2.089 -1.213", "H -2.714 2.838 0.364", "H -0.659 1.042 1.877", "H -2.009 -2.742 0.248", "H -3.859 -2.353 -1.247", "H -3.934 -1.516 1.016", "H -0.259 -1.135 1.865", "H 2.305 2.995 0.739", "H 2.633 -0.694 0.168", "H -0.249 -2.682 1.827", "H 1.897 -1.928 1.815", "H 0.821 2.546 0.971", "H 3.350 -1.569 2.245"], "intermediate 1": ["N -1.680 -0.602 -0.450", "C -1.567 -1.787 0.446", "C -0.134 -2.058 0.895", "C 0.468 -1.055 1.905", "Si 1.204 0.571 1.273", "O 1.532 1.789 2.402", "O 1.580 0.764 -0.368", "O -0.415 1.321 0.992", "Si -1.092 2.736 1.432", "F 2.854 -0.021 1.470", "O -0.239 -0.886 -2.909", "O -0.123 1.829 -2.342", "O 2.266 -1.297 -1.944", "H -2.660 -0.406 -0.682", "H -1.280 0.249 0.024", "H -2.218 -1.600 1.313", "H -1.969 -2.648 -0.107", "H -0.165 -3.057 1.361", "H 0.509 -2.167 0.005", "H 1.269 -1.577 2.451", "H -0.302 -0.810 2.657", "H 2.427 1.725 2.764", "H 0.895 1.205 -0.913", "H -2.411 2.834 0.749", "H -0.284 3.917 1.024", "H -1.338 2.830 2.896", "H -0.259 0.924 -2.700", "H -1.174 -0.752 -1.348", "H -0.494 -1.406 -3.685", "H -1.007 2.128 -2.080", "H 0.694 -1.140 -2.686", "H 2.117 -0.531 -1.325", "H 2.994 -1.023 -2.521"], "saddle 2": ["N -1.465 -0.475 -0.809", "C -1.673 -1.530 0.222", "C -0.395 -1.904 0.965", "C 0.187 -0.807 1.887", "Si 1.429 0.381 1.148", "O 1.870 1.721 2.015", "O 1.725 0.375 -0.481", "O -0.384 1.670 0.525", "Si -1.486 2.465 1.410", "F 2.813 -0.479 1.517", "O 0.312 2.277 -1.925", "O 2.509 -1.798 -1.901", "O -0.028 -1.674 -2.944", "H -2.358 -0.209 -1.237", "H -1.052 0.396 -0.377", "H -2.431 -1.152 0.923", "H -2.087 -2.408 -0.293", "H -0.661 -2.779 1.579", "H 0.358 -2.263 0.243", "H 0.741 -1.306 2.700", "H -0.635 -0.263 2.377", "H 1.266 2.473 1.943", "H 1.264 1.008 -1.075", "H -2.559 1.567 1.932", "H -2.161 3.534 0.617", "H -0.861 3.129 2.596", "H 2.307 -1.022 -1.321", "H -0.852 -0.819 -1.583", "H -0.051 2.251 -0.994", "H 2.605 -2.548 -1.294", "H 0.817 3.102 -1.984", "H 0.908 -1.782 -2.641", "H 0.029 -1.127 -3.741"], "the products' complex": ["N -0.039 -2.051 -1.032", "C 1.054 -2.979 -0.610", "C 2.257 -2.259 -0.010", "C 2.048 -1.609 1.373", "Si 1.059 -0.051 1.481", "O -0.517 -0.321 1.183", "O 1.684 1.098 0.497", "O -1.947 1.578 0.335", "Si -3.392 1.926 0.976", "F 1.188 0.498 3.009", "O 0.945 0.302 -2.252", "O -1.566 1.374 -2.273", "O 0.108 3.221 0.292", "H -0.775 -2.552 -1.543", "H -0.480 -1.574 -0.220", "H 0.617 -3.692 0.104", "H 1.358 -3.533 -1.508", "H 3.043 -3.024 0.080", "H 2.638 -1.520 -0.735", "H 3.038 -1.363 1.796", "H 1.601 -2.342 2.069", "H -1.128 0.454 0.850", "H 1.175 1.959 0.423", "H -3.365 3.182 1.785", "H -3.878 0.842 1.882", "H -4.441 2.115 -0.072", "H -1.754 1.473 -1.291", "H 0.325 -1.281 -1.645", "H 0.067 0.759 -2.307", "H -1.633 2.270 -2.635", "H 1.344 0.644 -1.428", "H 0.109 3.774 1.088", "H -0.741 2.682 0.338"]}, "run_times": ["search by a learned potential (OrbMol-v2) plus a model of solvation (33 atoms): 800 s on 32 vCPUs (AMD EPYC).", "convergence of saddles, with the descents to their ends, by B3LYP-D4 in C-PCM water, in PySCF, 2 runs (33 atoms): 682 to 785 s each on 16 vCPUs (AMD EPYC).", "relaxation of the lowest candidates by B3LYP-D4 in C-PCM water, in PySCF, 3 runs (33 atoms): 543 to 786 s each on 16 vCPUs (AMD EPYC, Intel Xeon).", "vibrations by B3LYP-D4 in C-PCM water, in PySCF, 5 runs (33 atoms): 818 to 1,049 s each on 32 vCPUs (AMD EPYC).", "def2-TZVPD single points in PySCF, in four functionals in SMD water, and in ωB97M-V also in C-PCM and a vacuum, 5 runs (33 atoms): 687 to 1,050 s each on 8 vCPUs (AMD EPYC).", "search by a learned potential (OrbMol-v2) plus a model of solvation, 6 runs (11 to 22 atoms): 93 to 347 s each on 16 vCPUs (AMD EPYC, Intel Xeon).", "relaxation of the lowest candidates by B3LYP-D4 in C-PCM water, in PySCF (22 atoms): 221 s on 8 vCPUs (AMD EPYC).", "vibrations by B3LYP-D4 in C-PCM water, in PySCF, 3 runs (18 to 22 atoms): 212 to 344 s each on 16 vCPUs (AMD EPYC, Intel Xeon).", "relaxation of the lowest candidates by B3LYP-D4 in C-PCM water, in PySCF, 9 runs (2 to 18 atoms): 12 to 267 s each on 4 vCPUs (AMD EPYC, Intel Xeon).", "vibrations by B3LYP-D4 in C-PCM water, in PySCF, 4 runs (2 to 11 atoms): 7 to 113 s each on 4 vCPUs (AMD EPYC, Intel Xeon).", "def2-TZVPD single points in PySCF, in four functionals in SMD water, and in ωB97M-V also in C-PCM and a vacuum, 7 runs (2 to 22 atoms): 11 to 472 s each on 4 vCPUs (AMD EPYC, Intel Xeon).", "search by a learned potential (OrbMol-v2) plus a model of solvation, 2 runs (2 to 6 atoms): 11 to 18 s each on 4 vCPUs (AMD EPYC)."]}